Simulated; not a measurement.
{"formula": "GeNF", "space_group": "Cmc2_1", "property": "infrared spectrum", "method": {"name": "r²SCAN+rVV10, from the harmonic vibrations at Γ and the Born charges, with the response to a field in r²SCAN", "program": "dft", "known_error": "In our tests of r²SCAN on 200 measured infrared and Raman lines of 41 crystals, half of the frequencies were within 1.6% and nine in ten within 7%, soft ones worst, but no intensity was compared with a measurement."}, "notes": ["By symmetry, the optical modes are 3A2, seen in Raman spectra alone; and 5A1 + 2B1 + 5B2, seen in both Raman and infrared spectra.", "Only a few kinds of bond are examined in naming a mode's motion, so it may also stretch others.", "The lines are at their harmonic, transverse frequencies. Stability away from Γ wasn't calculated. Intensities are areas, averaged over directions and for a mole of the formula as it's written. A relative one has the largest as 100, and is null where symmetry forbids the line. Brackets give the direction of the field that is absorbed. Only the main shares of the kinetic energy are given.", "The remaining notes are on the crystal's structure and ground state.", "The gap in r²SCAN+rVV10 is typically 20 to 30% too narrow, by our tests."], "caution": "Some of these results are doubtful; see the notes after them.", "structure": {"cell": {"a": 3.056, "b": 9.644, "c": 5.147}, "sites": [["Ge", "4a", 0, 0.1917, 0], ["N", "4a", 0, 0.2692, 0.3258], ["F", "4a", 0, 0.0159, 0.0668]], "relaxed_in": "r²SCAN+rVV10", "starting_structure": "a calculated one from the Alexandria database"}, "values": {"infrared_active_lines": 12, "strongest_line_cm-1": 785, "its_intensity_km_per_mol": 709, "total_intensity_km_per_mol": 1825, "highest_polar_longitudinal_frequency_cm-1": 944, "lines": [{"frequency_cm-1": 69, "symmetry": "A2", "relative_intensity": null, "raman_active": true, "kinetic_energy": "F 94%"}, {"frequency_cm-1": 127, "symmetry": "A1 (∥ c)", "relative_intensity": 3, "raman_active": true, "kinetic_energy": "F 66%, N 19%"}, {"frequency_cm-1": 144, "symmetry": "B1 (∥ a)", "relative_intensity": 5, "raman_active": true, "kinetic_energy": "F 82%, Ge 15%"}, {"frequency_cm-1": 193, "symmetry": "A2", "relative_intensity": null, "raman_active": true, "kinetic_energy": "Ge 85%"}, {"frequency_cm-1": 209, "symmetry": "A1 (∥ c)", "relative_intensity": 0, "raman_active": true, "kinetic_energy": "Ge 73%, F 27%"}, {"frequency_cm-1": 309, "symmetry": "A1 (∥ c)", "relative_intensity": 16, "raman_active": true, "kinetic_energy": "N 79%"}, {"frequency_cm-1": 309, "symmetry": "B2 (∥ b)", "relative_intensity": 0, "raman_active": true, "kinetic_energy": "F 90%"}, {"frequency_cm-1": 362, "symmetry": "B2 (∥ b)", "relative_intensity": 14, "raman_active": true, "kinetic_energy": "N 87%"}, {"frequency_cm-1": 403, "symmetry": "B2 (∥ b)", "relative_intensity": 2, "raman_active": true, "kinetic_energy": "Ge 89%"}, {"frequency_cm-1": 676, "symmetry": "B2 (∥ b)", "relative_intensity": 24, "raman_active": true, "kinetic_energy": "F 79%, Ge 20%", "motion": "stretches Ge–F"}, {"frequency_cm-1": 692, "symmetry": "A1 (∥ c)", "relative_intensity": 0, "raman_active": true, "kinetic_energy": "F 79%, Ge 21%", "motion": "stretches Ge–F"}, {"frequency_cm-1": 785, "symmetry": "B1 (∥ a)", "relative_intensity": 100, "raman_active": true, "kinetic_energy": "N 84%, Ge 16%", "motion": "stretches Ge–N"}, {"frequency_cm-1": 808, "symmetry": "A1 (∥ c)", "relative_intensity": 87, "raman_active": true, "kinetic_energy": "N 88%", "motion": "stretches Ge–N"}, {"frequency_cm-1": 813, "symmetry": "A2", "relative_intensity": null, "raman_active": true, "kinetic_energy": "N 89%", "motion": "stretches Ge–N"}, {"frequency_cm-1": 899, "symmetry": "B2 (∥ b)", "relative_intensity": 6, "raman_active": true, "kinetic_energy": "N 98%", "motion": "stretches Ge–N"}]}, "ground_state": {"method": "r²SCAN+rVV10", "program": "dft", "energy_above_hull_meV_per_atom": 29, "magnetic_order": "none"}, "notes_on_the_results": {"notes": ["The second strongest line, at 808 cm⁻¹, is 87% as strong as the strongest, so a small error could make them change places.", "The Born charges, as means over directions and each element's atoms, are 3.29 for Ge, −2.24 for N and −1.05 for F. A line's dipole needn't follow from the mean Born charges, since their principal values run from −2.84 to −1.06 for N and from −1.59 to −0.76 for F.", "In this method a strain lowers the structure's energy, so it is mechanically unstable, and these values are for it undistorted.", "The remaining notes are on the crystal's structure and ground state.", "The crystal lies 29 meV per atom above another structure of this formula, one from our own calculations in space group Pca2_1."]}, "run_times": {"this_property": ["r²SCAN+rVV10 finite-difference Γ-point phonons with their ground state (6 atoms, 144 k-points): 21 s on 16 vCPUs (Intel Xeon).", "r²SCAN DFPT permittivity and Born charges with their ground state (6 atoms, 144 k-points, further k-points of its own for the field's response): 27 s on 4 vCPUs (Intel Xeon).", "Together these used 7.4 vCPU-minutes."]}}